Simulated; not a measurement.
{"formula": "Nb12WSn3", "space_group": "Pmmm", "property": "optical response and colour of a metal", "method": {"name": "r²SCAN", "program": "dft", "known_error": "In our tests on 21 metals, its reflectance near 633 nm missed the measured one by 4 percentage points in the median, but by 19 to 28 in copper, TiN and AuAl₂, and in an earlier test by 38 in VN."}, "notes": ["The spectrum is that of independent particles, without local fields or spin–orbit coupling. The free electrons' damping isn't calculated, but taken as 0.1 eV. The transitions between bands are smeared by 0.1 eV, and their lifetimes, which would smooth peaks and dips, are left out.", "A reflectance is a flat surface's at normal incidence, and the colour is that of its mirror reflection in daylight. They and ε are means over polarisations. The film is free-standing and has that mean ε, and the sunlight is AM1.5G. The sphere is far smaller than the wavelength, and a value for a range is a mean over photon energy.", "The lowest plasmon is taken as the first energy at which ε₁ rises through zero with an ε₂ under 2, or under 5 if that zero is sharp. The strongest peak of energy loss can lie far higher. Over 8 eV ε₁ often grazes zero, so the plasmon can be many eV wide, and another zero could have counted. Its energy hasn't been tested against measurement."], "structure": {"cell": {"a": 5.275, "b": 5.286, "c": 10.546}, "sites": [["Nb", "2i", 0.2589, 0, 0], ["Nb", "2j", 0.2491, 0, 0.5], ["Nb", "2r", 0, 0.5, 0.1176], ["Nb", "2r", 0, 0.5, 0.3718], ["Nb", "4v", 0.5, 0.2578, 0.2431], ["W", "1f", 0.5, 0.5, 0], ["Sn", "1h", 0.5, 0.5, 0.5], ["Sn", "2q", 0, 0, 0.2499]], "relaxed_in": "r²SCAN", "starting_structure": "a calculated one from the Alexandria database"}, "values": {"unscreened_plasma_energy_of_free_electrons_eV": 2.72, "least_unscreened_plasma_energy_over_polarisations_eV": 2.55, "polarisation_of_plasmon_and_onset": "along a", "lowest_plasmon_eV": 19.97, "interband_onset_eV": null, "reflectance_percent": {"450 nm": 55, "550 nm": 59, "633 nm": 62, "650 nm": 62}, "permittivity_at_633_nm": {"ε1": -5.0, "ε2": 28}, "interband_ε2": {"0.5 eV": 124, "0.75 eV": 75, "1 eV": 55, "1.25 eV": 48, "1.5 eV": 39, "2 eV": 27, "3 eV": 19, "5 eV": 11}, "plasmonic_quality_−ε1/ε2_at_633_nm": 0.18, "colour_CIELAB": {"L*": 81, "a*": 2, "b*": 4, "C*": 4}, "sunlight_absorbed_by_an_opaque_piece_percent": 36, "daylight_through_a_10_nm_film_percent": 18, "width_of_hyperbolic_range_eV": 0.0, "absorption_of_a_small_sphere_in_water_um2_per_um3": {"400 to 700 nm": 12, "700 to 1350 nm": 3.5}, "mean_interband_ε2_from_800_to_2500_nm": 63}, "ground_state": {"method": "r²SCAN", "program": "dft", "energy_above_hull_meV_per_atom": 0, "magnetic_order": "none"}, "notes_on_the_results": {"notes": ["The free electrons' plasma energy is 2.72 eV (2.9 along a, 2.6 along b and 2.7 along c). The plasmon is given for light polarised along a, where the crystal conducts best. That polarisation's ε₁ first rises through zero at 1.00 eV, but with an ε₂ of 52 that is too damped to count as a plasmon. The lowest zero that is sharp, or has little loss, is the plasmon at 19.97 eV.", "For light polarised along a, the ε₂ of the transitions between bands is already over 1 at 0.3 eV, the lowest energy that is looked at, so no onset is given. A clear window, in which it stays under 1 just above the plasmon, is looked for only where the plasmon lies under 5 eV.", "At 633 nm, depending on the polarisation, it reflects 64% along a, 61% along b and 61% along c, a contrast of 3 points.", "The absorption of a small sphere of it in water has no strong, clear peak between 0.5 and 5 eV, but rises to 49 μm² per μm³ by 5 eV. The sphere's plasmon needs ε₁ near −3.5 and a small ε₂.", "From 1.01 eV to 1.24 eV, ε₁ is negative for one polarisation and positive for another, and that is the widest of several such stretches. But to count as hyperbolic it has to be larger in size than ε₂ in both, and no such range is 0.05 eV wide. Within that stretch it comes nearest at 1.10 eV, where ε is 3.3 + 53i along a, −3.4 + 54i along b and −13 + 46i along c."]}, "run_times": {"this_property": ["r²SCAN single point with independent-particle optics (16 atoms, 196 k-points, 98-point k-mesh for the optics, 259 bands, k·p interpolation between the k-points): 4.9 min on 4 vCPUs (Intel Xeon)."]}}